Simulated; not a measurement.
{"material": "Al0.67Sc0.33N with B on 8.33% of the cation sites, as a (0001) film at -2% biaxial strain", "wanted": "its permittivity, stiffness and piezoelectric constants", "series": ["Wurtzites with 4 B on cation sites, in a cell of 48 formula units, as a film at -2% strain: the host changes", "Al0.67Sc0.33N with 4 B on cation sites, in a cell of 48 formula units, as a film: the strain changes", "Al0.67Sc0.33N with 4 X on cation sites, in a cell of 48 formula units, as a film at -2% strain: the element X changes", "Al0.67Sc0.33N with n B on cation sites, in a cell of 48 formula units, as a film at -2% strain: the number n changes"], "method": "Plane-wave PAW DFT in our DFT code, at 0 K, in a neutral periodic cell of 48 formula units, Al28Sc16B4N48, with a smooth cutoff centred at 570 eV (510 in HSE06). Structures were searched with the learned potential PET-MAD, and relaxed on the forces of r²SCAN+rVV10. The cations are in one fixed quasi-random arrangement. The film is a bulk cell with no surfaces, whose plane is held at this strain from the same composition's stress-free wurtzite phase (positive is tensile). Its height is free. Values in r²SCAN, PBEsol and LDA are each relaxed again in that functional, on its own lattice. Gaps are between the last filled and the first empty level on four k-points that include Γ, after a search for lower electronic states, and HSE06's are on the r²SCAN+rVV10 structures. Optical permittivities and Born charges are by perturbation theory, on k-points that our DFT code refines. The ions' harmonic response, the stiffness and the Berry phases are by finite differences on the k-point (¼, ¼, ¼).", "definitions": "Permittivities are relative and at fixed strain, stiffnesses are at fixed field, and piezoelectric constants are the proper ones. All are those of one domain, with no part from moving walls, hopping defects or a change of phase. Axis 3 is c, from a cation to the anion that it bonds along c, and the tensors are averaged about it. d33f = e33/C33 and e31f = e31 − e33·C13/C33 are a clamped film's, kt² = e33²/(e33² + ε₀·ε33·C33), and the sound speed is the longitudinal one at open circuit. Stiffnesses are the slopes of the stress in the strained state, and C13 is that of σ3. The effective polar frequency is that at which one vibration with all the Born charges' strength would give the ions' part of the permittivity. The shifts are means along axis 3, for a field or a strain along it, and linearity is tested only there. Coordinations are Hoppe's effective ones.", "known_errors": ["Mean errors of r²SCAN+rVV10 against measurements at room temperature, with marks that were set beforehand: undoped wurtzites' stiffness, 5% on 15 values (mark 10%); undoped wurtzites' piezoelectric constants, 17% on 6 values (mark 20%); undoped wurtzites' static permittivity, 8% on 5 values (mark 15%); AlScN's stiffness, 5% on 14 values (mark 10%) and 8% on 6 changes with doping (mark 50%); AlScN's piezoelectric constants e, 10% on 11 values (mark 20%) and 22% on 2 changes with doping (mark 50%); AlScN's piezoelectric constants d, 13% on 7 values (mark 30%); d33 in wurtzite alloys other than AlScN, 57% on 4 values (mark 30%), which misses; their gain in d33, 37% on 6 changes with doping (mark 50%); AlN alloys' coupling, 36% on 7 values (mark 30%) and 65% on 2 changes with doping (mark 50%), which misses; AlN alloys' sound speed, 6% on 5 values (mark 7%) and 20% on 3 changes with doping (mark 50%); AlN alloys' static permittivity, 19% on 8 values (mark 20%); wurtzites' optical permittivity, 12% on 11 values (mark 10%) and 37% on 5 changes with doping (mark 50%), which misses.", "For AlN and its alloys alone, the sizes were off by these amounts: static permittivity −35 to +15% (9 values); constants e −13 to +24% (14 values); constants d −22 to +28% (9 values); coupling −4 to +94% (7 values); stiffness −16 to +14% (19 values); optical permittivity −6 to −3% (3 values).", "Most alloys' measured values are films' or resonators', and laboratories differ by up to about half, so that error may not all be the method's. Strained films, GaN's piezoelectric constants and hosts other than AlN, GaN and ZnO weren't checked against measurements.", "Against denser k-meshes, in three alloys, the semilocal permittivities, stiffnesses and e33 moved by 0.2% at most, and the shears' e by under 2%.", "In 8 polar cells VASP, along our DFT code's patterns of shifts, differed on average by 12.6% in the ions' part of ε33, 1.2% in e33 and 0.3% in C33.", "In 12 nitride alloys, the standard deviation between two or three quasi-random arrangements was 0 to 8% in e33, 1 to 12% in d33f and 0 to 5% in ε33."], "phases": {"wurtzite": {"static_permittivity_33": {"r²SCAN+rVV10": 14.63, "r²SCAN": 14.28, "PBEsol": 15.8, "LDA": 16.57}, "static_permittivity_11": {"r²SCAN+rVV10": 10.02, "r²SCAN": 10.02, "PBEsol": 10.66, "LDA": 10.53}, "optical_permittivity_33": {"r²SCAN+rVV10": 5.3, "r²SCAN": 5.28, "PBEsol": 5.83, "LDA": 5.79}, "optical_permittivity_11": {"r²SCAN+rVV10": 5.1, "r²SCAN": 5.08, "PBEsol": 5.57, "LDA": 5.54}, "e33_C_per_m2": {"r²SCAN+rVV10": 1.58, "r²SCAN": 1.61, "PBEsol": 1.7, "LDA": 1.58}, "e31_C_per_m2": {"r²SCAN+rVV10": -0.76, "r²SCAN": -0.72, "PBEsol": -0.79, "LDA": -0.9}, "e15_C_per_m2": {"r²SCAN+rVV10": -0.41, "r²SCAN": -0.39, "PBEsol": -0.38, "LDA": -0.39}, "d33f_pm_per_V": {"r²SCAN+rVV10": 6.84, "r²SCAN": 6.88, "PBEsol": 8.17, "LDA": 7.63}, "e31f_C_per_m2": {"r²SCAN+rVV10": -1.64, "r²SCAN": -1.58, "PBEsol": -1.81, "LDA": -1.9}, "thickness_coupling_kt2_percent": {"r²SCAN+rVV10": 7.7, "r²SCAN": 8.1, "PBEsol": 9.0, "LDA": 7.6}, "C33_GPa": {"r²SCAN+rVV10": 231, "r²SCAN": 234, "PBEsol": 208, "LDA": 207}, "C11_GPa": {"r²SCAN+rVV10": 315, "r²SCAN": 316, "PBEsol": 295, "LDA": 306}, "C12_GPa": {"r²SCAN+rVV10": 167, "r²SCAN": 164, "PBEsol": 159, "LDA": 167}, "C13_GPa": {"r²SCAN+rVV10": 128, "r²SCAN": 126, "PBEsol": 124, "LDA": 130}, "C44_GPa": {"r²SCAN+rVV10": 82, "r²SCAN": 83, "PBEsol": 78, "LDA": 81}, "sound_speed_along_c_km_per_s": {"r²SCAN+rVV10": 8.54, "r²SCAN": 8.64, "PBEsol": 8.16, "LDA": 7.98}, "gap_eV": {"r²SCAN+rVV10": 2.94, "r²SCAN": 2.94, "PBEsol": 2.51, "LDA": 2.5, "HSE06": 3.81}, "lattice_constants_A": {"r²SCAN+rVV10": [3.18, 5.04], "r²SCAN": [3.182, 5.057], "PBEsol": [3.187, 5.026], "LDA": [3.165, 4.971]}, "what_explains_them_in_r²SCAN+rVV10": {"c_over_a": 1.585, "mean_u": 0.3935, "least_and_most_buckling_of_a_column_A": [-0.11, 0.85], "volume_per_cation_site_A3": 22.07, "density_g_per_cm3": 3.433, "by_element": {"Al": {"coordination": 4.0, "bond_A": 1.887, "bader_charge_e": 2.5, "born_charge_11_33_e": [2.63, 2.73], "shift_against_N_pm_per_MV_per_cm": 0.28, "shift_against_N_pm_per_percent_of_strain": 0.77}, "Sc": {"coordination": 4.0, "bond_A": 2.07, "bader_charge_e": 1.88, "born_charge_11_33_e": [3.14, 3.3], "shift_against_N_pm_per_MV_per_cm": 0.59, "shift_against_N_pm_per_percent_of_strain": 1.43}, "B": {"coordination": 2.9, "bond_A": 1.501, "bader_charge_e": 2.25, "born_charge_11_33_e": [2.4, 2.43], "shift_against_N_pm_per_MV_per_cm": 0.27, "shift_against_N_pm_per_percent_of_strain": 0.32}, "N": {"coordination": 3.1, "bond_A": 1.829, "bader_charge_e": -2.27, "born_charge_11_33_e": [-2.78, -2.9]}}, "mean_stress_in_the_plane_GPa": -6.3, "effective_polar_frequency_11_33_per_cm": [615, 465], "ions'_part_of_the_permittivity_33": {"linear": 9.33, "between fields of ±1 MV/cm": 9.32}, "with_the_ions_clamped": {"e33_C_per_m2": -0.57, "C33_GPa": 399}, "ions'_part_of_e33_C_per_m2": {"linear": 2.15, "between strains of ±0.5%": 2.15}}}}, "changes": {"from": "Al0.67Sc0.33N with B on 8.33% of the cation sites, as a (0001) film at 0% biaxial strain", "the wurtzite phase's static permittivity along c": {"r²SCAN+rVV10": -2.23, "r²SCAN": -2.22, "PBEsol": -2.57, "LDA": -1.78, "methods_agree_on_the_sign": "yes"}, "the wurtzite phase's e33, in C/m²": {"r²SCAN+rVV10": -0.56, "r²SCAN": -0.43, "PBEsol": -0.64, "LDA": -1.0, "methods_agree_on_the_sign": "yes"}, "the wurtzite phase's d33 with its plane clamped, in pm/V": {"r²SCAN+rVV10": -4.12, "r²SCAN": -3.51, "PBEsol": -5.53, "LDA": -6.94, "methods_agree_on_the_sign": "yes"}, "the wurtzite phase's thickness coupling kt², in %": {"r²SCAN+rVV10": -5.9, "r²SCAN": -4.6, "PBEsol": -7.5, "LDA": -11.2, "methods_agree_on_the_sign": "yes"}, "the wurtzite phase's C33, in GPa": {"r²SCAN+rVV10": 35, "r²SCAN": 37, "PBEsol": 37, "LDA": 30, "methods_agree_on_the_sign": "yes"}}, "r²SCAN+rVV10_structure_of_the_wurtzite_phase": {"cell_A": [[9.541, 0.0, 0.0], [0.0, 11.017, 0.0], [0.0, 0.0, 10.08]], "fractional_positions": {"Al": "0.0046 0.0053 0.0010; 0.1702 0.2449 0.0133; 0.9995 0.1627 0.2545; 0.9977 0.0110 0.5102; 0.1531 0.2587 0.4931; 0.9936 0.1857 0.7536; 0.1696 0.9334 0.2575; 0.9934 0.4973 0.4986; 0.0057 0.6736 0.7363; 0.1642 0.9238 0.7529; 0.3372 0.1725 0.2658; 0.5085 0.4097 0.2573; 0.5128 0.2508 0.5041; 0.3371 0.5016 0.0211; 0.5029 0.7447 0.9979; 0.5170 0.9213 0.2637; 0.5133 0.7461 0.5156; 0.5093 0.9086 0.7498; 0.8382 0.2435 0.9949; 0.6766 0.1624 0.2607; 0.6792 0.9974 0.5070; 0.8311 0.2545 0.5062; 0.6717 0.1607 0.7515; 0.8503 0.9174 0.2647; 0.6833 0.4957 0.5119; 0.8291 0.7509 0.5071; 0.6801 0.6534 0.7589; 0.8439 0.9177 0.7523", "Sc": "0.1493 0.4246 0.2201; 0.0073 0.4794 0.9125; 0.1550 0.7496 0.0231; 0.1543 0.7577 0.4688; 0.3414 0.9994 0.0037; 0.5116 0.2587 0.0056; 0.3436 0.0021 0.4948; 0.3227 0.1765 0.7391; 0.5024 0.4212 0.7489; 0.3497 0.6792 0.2510; 0.3324 0.4908 0.4755; 0.3178 0.6626 0.7449; 0.6784 0.9914 0.0053; 0.8256 0.4197 0.2372; 0.8407 0.7333 0.0052; 0.6747 0.6661 0.2545", "B": "0.1622 0.4216 0.6878; 0.9527 0.6547 0.2771; 0.7889 0.3860 0.7671; 0.6163 0.5202 0.0164", "N": "0.0029 0.0031 0.1911; 0.1677 0.2312 0.2005; 0.9910 0.1704 0.4447; 0.1445 0.4151 0.4303; 0.0022 0.0172 0.6972; 0.1417 0.2841 0.6840; 0.0071 0.1704 0.9412; 0.1791 0.4108 0.0003; 0.9748 0.5433 0.2024; 0.1741 0.7697 0.2271; 0.9724 0.6570 0.4277; 0.1548 0.9409 0.4412; 0.0383 0.5059 0.6892; 0.1539 0.7679 0.6826; 0.0050 0.6606 0.9179; 0.1617 0.9227 0.9411; 0.3488 0.0063 0.2221; 0.5088 0.2450 0.2121; 0.3332 0.1900 0.4582; 0.5285 0.4116 0.4458; 0.3400 0.9904 0.7026; 0.5149 0.2452 0.6933; 0.3320 0.1767 0.9431; 0.5068 0.4424 0.9552; 0.3485 0.4948 0.2159; 0.5220 0.7707 0.1819; 0.3483 0.6750 0.4592; 0.5260 0.9056 0.4503; 0.3057 0.4743 0.6855; 0.5163 0.7388 0.7023; 0.3357 0.6626 0.9639; 0.5089 0.9004 0.9333; 0.6826 0.9990 0.2129; 0.8381 0.2393 0.1836; 0.6729 0.1623 0.4500; 0.8342 0.4133 0.4450; 0.6754 0.9963 0.6966; 0.8230 0.2635 0.6960; 0.6786 0.1630 0.9362; 0.8198 0.3917 0.9067; 0.6461 0.4979 0.1598; 0.8622 0.7528 0.2147; 0.6703 0.6595 0.4603; 0.8435 0.9162 0.4543; 0.7026 0.4874 0.6991; 0.8346 0.7491 0.6961; 0.6553 0.6393 0.9513; 0.8546 0.9117 0.9383"}}, "run_times": ["one phase's search with PET-MAD, and its r²SCAN+rVV10 relaxations in our DFT code, 2 runs (96 atoms): 232 to 321 s each on 8 vCPUs (AMD EPYC).", "one phase's r²SCAN+rVV10 relaxations in our DFT code as a clamped film, with starts and steps from PET-MAD (96 atoms): 291 s on 8 vCPUs (AMD EPYC).", "r²SCAN+rVV10 relaxations and responses to fields and strains, for 1 phase, in our DFT code (96 atoms): 802 s on 16 vCPUs (Intel Xeon).", "the phases relaxed again in r²SCAN, in our DFT code, with steps from PET-MAD (96 atoms): 89 s on 8 vCPUs (AMD EPYC).", "r²SCAN relaxations and responses to fields and strains, for 1 phase, in our DFT code (96 atoms): 820 s on 16 vCPUs (Intel Xeon).", "the phases relaxed again in PBEsol, in our DFT code, with steps from PET-MAD (96 atoms): 107 s on 8 vCPUs (AMD EPYC).", "PBEsol relaxations and responses to fields and strains, for 1 phase, in our DFT code (96 atoms): 313 s on 16 vCPUs (AMD EPYC).", "the phases relaxed again in LDA, in our DFT code, with steps from PET-MAD (96 atoms): 74 s on 8 vCPUs (AMD EPYC).", "LDA relaxations and responses to fields and strains, for 1 phase, in our DFT code (96 atoms): 273 s on 16 vCPUs (AMD EPYC).", "HSE06 single points in our DFT code, with a search for lower electronic states (96 atoms): 17 s on one H200."]}